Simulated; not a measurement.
{"formula": "PuH2Cl", "space_group": "R-3m", "property": "effective masses", "method": {"name": "r²SCAN+rVV10 without spin–orbit coupling or phonons, as the bare bands' conductivity masses, averaged over each edge's carriers at 300 K", "program": "The DFT code and BoltzTraP2 26.3.1"}, "notes": ["A carrier's mass is the harmonic mean over directions.", "The distance to the next band is the least at one k-point, among the states within 0.1 eV of the edge.", "The moments are held in their order, which a real crystal may have lost at 300 K. Another order, even of nearly the same energy, can halve or double a heavy mass.", "Values are capped at 50 mₑ. A heavier mass is only rough, and the interpolation's noise can make it far too light.", "In reality an actinide's 5f bands are much changed by spin–orbit coupling and by correlation, which are left out, so the figures for any edge that is made of them are only a rough guide.", "Coordinates of k are in the reciprocal axes of the conventional cell.", "The remaining notes are on the crystal's structure and ground state.", "A partly filled 5f shell has several states in r²SCAN, and a calculation can end in one that is up to 0.1 eV per atom above the lowest, with another gap and another ranking of the magnetic orders.", "r²SCAN puts the filled 5f levels of plutonium too high and the empty ones too low, so the real gap may be much wider than r²SCAN's.", "The ground state's two gaps alone don't show whether spin–orbit coupling has inverted the bands.", "With spin–orbit coupling a gap in r²SCAN+rVV10 is usually too narrow, unless the bands are inverted, so it needn't be nearer the real one than the gap without.", "r²SCAN+rVV10 can choose the wrong magnetic order, or give one to a crystal that really has none."], "caution": "Some of these results are doubtful; see the notes after them.", "structure": {"cell": {"a": 3.802, "c": 29.421}, "sites": [["Pu", "6c", 0, 0, 0.1107], ["H", "6c", 0, 0, 0.188], ["H", "6c", 0, 0, 0.4523], ["Cl", "6c", 0, 0, 0.2839]], "relaxed_in": "r²SCAN+rVV10", "starting_structure": "a calculated one, made by putting other elements into a structure from the Materials Project or the Crystallography Open Database and relaxing it with the learned potential PET-OMat"}, "values": {"electron_mass_mₑ": 24, "electron_masses_by_direction_mₑ": {"in the ab plane": 16, "along c": "over 50"}, "electron_density_of_states_mass_mₑ": 34, "effective_density_of_conduction_states_at_300_K_per_cm3": 4.9e+21, "conduction_bottom_at": "zone-boundary point k = (0, 0.5, 1)", "distance_to_the_next_conduction_band_of_its_spin_eV": 0.01, "hole_mass_mₑ": 9.5, "hole_masses_by_direction_mₑ": {"in the ab plane": 6.4, "along c": "over 50"}, "hole_density_of_states_mass_mₑ": 15, "effective_density_of_valence_states_at_300_K_per_cm3": 1.4e+21, "valence_top_at": "near k = (0.33, 0.33, 0)", "distance_to_the_next_valence_band_of_its_spin_eV": 0.21}, "ground_state": {"method": "r²SCAN+rVV10", "program": "dft", "energy_above_hull_meV_per_atom": 0, "magnetic_order": "antiferromagnetic", "kind_of_order_is_decided_in_this_method": false}, "notes_on_the_results": {"notes": ["Spin–orbit coupling, which is left out, takes much of r²SCAN+rVV10's gap, so the real masses may be far from these, and even several times lighter.", "The conduction band comes within 0.02 eV of its bottom at a point near k = (0.33, 0.33, 0) too.", "Electrons, whose edge lies at the zone-boundary point k = (0, 0.5, 1): 15.8 mₑ in the ab plane and 1500 along c, with a harmonic mean of 23.6. Their band comes within 0.02 eV of that edge at a point near k = (0.33, 0.33, 0), where the gap counts as direct. Their density-of-states mass, with all bands and valleys, is 33.6 mₑ. At the edge's own wavevector, the next band of its spin lies 0.05 eV higher. Among the states within 0.1 eV of the edge, that vertical distance falls to about 0.01 eV.", "Holes, whose edge lies at a point near k = (0.33, 0.33, 0): 6.36 mₑ in the ab plane and 3100 along c, with a harmonic mean of 9.53. Their density-of-states mass, with all bands and valleys, is 14.8 mₑ. At the edge's own wavevector, the next band of its spin lies 0.32 eV lower. Among the states within 0.1 eV of the edge, that vertical distance falls to about 0.21 eV.", "HSE06 puts a band edge in another valley, so the masses may differ from these.", "The gap of these bands, 0.82 eV, is well under HSE06's, 3.24, so their edges may be other states than the real ones, or have other shapes.", "The remaining notes are on the crystal's structure and ground state.", "The ground state's moments on plutonium are the spins alone, without the orbital moments that spin–orbit coupling brings. The real moments on plutonium, and their order, may be quite different, or they may vanish.", "The magnetic order is undecided, since the states that were compared may fill their orbitals differently."], "on_the_method": {"known_error": "We have no test on magnets or on bands as narrow as its electrons' and holes', whose masses depend strongly on the functional, and whose real carriers often hop as small polarons."}}, "run_times": {"this_property": ["r²SCAN+rVV10 single point with band energies, 4 runs (8 atoms, 432 k-points, spin-polarised): from 25 s (bands at 149 k-points) to 45 s (bands at 320 k-points) on 16 vCPUs, summing to 2.1 min.", "r²SCAN+rVV10 single point with band energies (8 atoms, 432 k-points, bands at 1 k-point, spin-polarised): 56 s on 4 vCPUs (AMD EPYC).", "BoltzTraP2, band interpolation and Boltzmann transport (8 atoms, 8 bands, 181 irreducible k-points): 7 s on 4 vCPUs (Intel Xeon).", "Together these used 39 vCPU-minutes."]}}